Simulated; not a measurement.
{"material": "amorphous Hf₅₈Nb₂₀Y₁₂La₁₀ oxide", "family": "amorphous high-κ oxides", "design": {"base": "Hf", "second": "Nb", "second_percent": 20, "third": "Y", "third_percent": 12, "fourth": "La", "fourth_percent": 10, "nitrogen": 0}, "nominal_atomic_percent": {"Hf": 19.4, "La": 3.34, "Nb": 6.69, "O": 66.56, "Y": 4.01}, "method": "One cell of this glass, which learned potentials quenched from the melt and DFT then relaxed. One cell's values scatter about the glass's. Springs kept the hot anions from pairing. So fast a quench leaves more disorder than a real glass has, and the composition may really crystallise or unmix. VASP then calculated the cells in r²SCAN+rVV10 at one k-point, without spin. A cell counts as relaxed if no force is over 0.15 eV/Å. A learned potential proposes how the ions follow a strain or a field, and directions in which it slides are pinned. That can leave one cell's modulus a fifth too high. The moduli are Voigt's averages, an upper bound. Neighbours are counted within 1.32 times the cation's usual distance to its three nearest anions, and their means are over the cations. The mean bond length averages each kind of bond's median. The formation energy is from the elements' crystals and molecules, whose runs had their own cutoff and k-meshes, with no correction. The electrons' responses are plain r²SCAN's. The spectrum is of independent electrons on a finer mesh, with the empty bands raised by HSE06's shift. Tauc's line is fitted where α is 30,000 to 200,000 per cm, and no gap is given where it ends well below the cells' lowest transitions. The index is at 633 nm, from ε∞ in a finite field, with that spectrum's dispersion.", "check_against_measurements": {"summary": "Against measurements on dense films and bulk glasses of oxides and oxynitrides, this method's mean error, and its root-mean-square error in a change, were: density 1% low and 5% (45 cases); Young's modulus 18% low and 21% (29 cases); index 1% high and 3% (34 cases); dielectric constant κ 3% low and 37% (76 cases); Tauc gap 13% low and 23% (31 cases, and 1 with no value). Over amorphous materials of all sorts, they were 1% high and 2% for 50 bond lengths, and 1% high and 13% for 53 coordination numbers. No formation energy or thermal conductivity was compared.", "properties": {"density": {"bar": "met", "least_change_taken_as_resolved": "12%"}, "Young's modulus": {"bar": "missed, with an error in a change of 21% (23% among films), against a bar of 11% and 64% for predicting no change", "least_change_taken_as_resolved": "26%"}, "refractive index": {"bar": "missed, with an error in a change of 4.1% among films, against a bar of 3.5% and 19% for predicting no change", "least_change_taken_as_resolved": "7%"}, "dielectric constant κ": {"bar": "missed, with an error in a change of 37% (45% among films), against a bar of 15% and 90% for predicting no change", "least_change_taken_as_resolved": "57%"}, "Tauc gap": {"bar": "missed, with an error in a change of 23%, against a bar of 9% and 39% for predicting no change", "least_change_taken_as_resolved": "26%"}, "mean bond length": {"bar": "missed, with an error in a change of 2.7% among films, against a bar of 2% and 22% for predicting no change", "least_change_taken_as_resolved": "4%"}, "mean coordination number": {"bar": "missed, with an error in a change of 13% (15% among films), against a bar of 10% and 69% for predicting no change", "least_change_taken_as_resolved": "17%"}}}, "atoms_in_the_cell": {"Hf": 19, "La": 4, "Nb": 6, "O": 65, "Y": 4}, "density_g_per_cm3": 7.649, "youngs_modulus_gpa": 123.509, "mean_coordination": 6.576, "mean_bond_length_angstrom": 2.168, "formation_energy_ev_per_atom": -3.586, "static_dielectric_constant": 21.088, "refractive_index": 2.112, "tauc_gap_ev": 4.359, "bulk_modulus_gpa": 117.926, "shear_modulus_gpa": 46.592, "electronic_dielectric_constant": 4.308, "hse06_gap_between_levels_at_gamma_ev": 4.254, "failures": [], "structure_from_the_learned_potential": {"cubic_cell_side_angstrom": 10.89, "positions_angstrom": {"Hf": [[6.445, 8.731, 7.751], [3.948, 5.111, 7.666], [3.487, 2.116, 9.337], [10.454, 7.27, 3.306], [7.317, 6.55, 5.915], [6.692, 6.342, 10.076], [0.298, 10.133, 2.733], [8.545, 2.133, 3.547], [3.014, 8.783, 1.818], [5.56, 4.11, 4.662], [0.706, 3.11, 8.041], [1.194, 10.34, 9.892], [2.518, 4.564, 4.257], [5.627, 1.214, 7.146], [9.847, 1.571, 0.16], [1.777, 7.418, 5.683], [5.668, 10.862, 3.777], [0.122, 4.128, 1.873], [4.86, 7.806, 4.211]], "La": [[3.864, 5.286, 0.849], [6.419, 2.32, 0.554], [9.913, 7.809, 8.371], [8.039, 9.442, 0.663]], "Nb": [[3.046, 10.42, 6.717], [9.747, 4.707, 10.0], [7.035, 3.784, 7.652], [0.641, 1.915, 5.035], [8.677, 0.281, 8.282], [4.712, 10.024, 10.112]], "O": [[2.685, 6.507, 7.193], [1.698, 0.546, 5.665], [1.136, 8.21, 2.174], [7.195, 7.347, 0.929], [7.232, 6.826, 8.122], [6.243, 2.617, 5.817], [0.842, 5.985, 4.319], [3.824, 4.104, 5.745], [1.979, 2.529, 3.799], [3.977, 2.961, 0.25], [5.117, 1.367, 2.449], [3.173, 8.925, 5.574], [10.052, 2.804, 9.377], [5.855, 5.137, 6.631], [7.21, 3.6, 3.305], [5.243, 3.199, 8.238], [2.598, 3.875, 8.553], [10.428, 2.248, 6.573], [5.767, 10.284, 0.698], [3.214, 8.903, 10.74], [8.907, 6.39, 10.118], [8.228, 4.693, 6.397], [5.841, 8.409, 9.718], [4.594, 9.814, 7.978], [0.293, 8.835, 4.547], [1.255, 3.767, 5.897], [6.26, 4.878, 0.731], [6.2, 6.083, 4.135], [0.37, 8.618, 9.928], [1.519, 1.615, 9.103], [7.674, 2.009, 7.819], [3.585, 1.304, 7.419], [9.62, 10.491, 6.88], [9.829, 5.838, 2.063], [8.034, 0.937, 10.272], [5.311, 0.949, 9.424], [6.635, 9.036, 3.946], [4.799, 5.777, 9.428], [10.513, 4.911, 8.183], [7.558, 0.629, 4.368], [5.599, 7.761, 6.15], [8.171, 8.285, 6.443], [9.376, 8.983, 2.715], [0.466, 4.924, 10.843], [10.305, 0.277, 9.324], [10.647, 10.648, 0.848], [1.966, 4.711, 2.219], [8.468, 1.315, 1.807], [7.578, 4.378, 9.322], [4.197, 7.211, 2.187], [10.197, 3.392, 3.825], [6.991, 10.607, 7.135], [8.178, 9.435, 9.044], [4.783, 0.235, 5.513], [1.842, 9.879, 7.989], [0.032, 6.99, 6.55], [9.157, 3.61, 0.721], [8.883, 6.547, 4.462], [10.328, 0.717, 3.98], [0.64, 2.297, 1.223], [3.095, 0.417, 10.561], [4.248, 4.073, 3.16], [4.216, 9.514, 3.274], [2.151, 10.674, 2.277], [3.276, 6.511, 4.552]], "Y": [[8.738, 9.702, 4.938], [7.609, 5.686, 2.329], [10.291, 5.024, 5.789], [2.95, 1.823, 1.908]]}}, "structure_relaxed_by_dft": {"cubic_cell_side_angstrom": 10.86, "positions_angstrom": {"Hf": [[6.434, 8.701, 7.732], [3.937, 5.1, 7.629], [3.475, 2.128, 9.316], [10.432, 7.245, 3.268], [7.299, 6.535, 5.893], [6.664, 6.344, 10.054], [0.318, 10.111, 2.744], [8.518, 2.106, 3.532], [3.017, 8.785, 1.797], [5.55, 4.085, 4.623], [0.703, 3.106, 8.037], [1.208, 10.278, 9.887], [2.511, 4.555, 4.251], [5.613, 1.205, 7.142], [9.833, 1.542, 0.157], [1.76, 7.412, 5.657], [5.66, 10.826, 3.772], [0.111, 4.096, 1.867], [4.837, 7.783, 4.201]], "La": [[3.813, 5.286, 0.809], [6.43, 2.377, 0.558], [9.885, 7.755, 8.358], [8.033, 9.443, 0.667]], "Nb": [[3.036, 10.399, 6.697], [9.698, 4.681, 9.975], [7.008, 3.778, 7.623], [0.627, 1.918, 5.029], [8.663, 0.276, 8.248], [4.693, 10.012, 10.073]], "O": [[2.684, 6.504, 7.168], [1.685, 0.546, 5.664], [1.156, 8.188, 2.168], [7.18, 7.35, 0.938], [7.218, 6.782, 8.092], [6.239, 2.62, 5.817], [0.841, 5.964, 4.299], [3.821, 4.087, 5.724], [1.957, 2.524, 3.794], [3.985, 2.981, 0.253], [5.131, 1.376, 2.458], [3.172, 8.907, 5.546], [10.019, 2.781, 9.351], [5.838, 5.122, 6.6], [7.186, 3.579, 3.27], [5.212, 3.199, 8.216], [2.58, 3.881, 8.541], [10.373, 2.289, 6.551], [5.73, 10.243, 0.705], [3.158, 8.907, 10.675], [8.864, 6.367, 10.11], [8.204, 4.684, 6.369], [5.808, 8.371, 9.692], [4.596, 9.81, 7.957], [0.313, 8.81, 4.534], [1.266, 3.754, 5.888], [6.229, 4.891, 0.73], [6.172, 6.057, 4.121], [0.366, 8.565, 9.929], [1.508, 1.607, 9.089], [7.662, 2.004, 7.795], [3.568, 1.309, 7.405], [9.621, 10.474, 6.846], [9.805, 5.81, 2.044], [8.019, 0.931, 10.23], [5.302, 0.96, 9.391], [6.631, 8.999, 3.948], [4.775, 5.765, 9.392], [10.464, 4.906, 8.167], [7.536, 0.629, 4.384], [5.58, 7.734, 6.137], [8.146, 8.265, 6.445], [9.369, 8.96, 2.702], [0.461, 4.88, 10.811], [10.285, 0.247, 9.299], [10.633, 10.602, 0.852], [1.954, 4.682, 2.208], [8.439, 1.266, 1.8], [7.547, 4.345, 9.313], [4.179, 7.196, 2.162], [10.159, 3.38, 3.815], [6.981, 10.573, 7.12], [8.155, 9.394, 9.02], [4.77, 0.232, 5.51], [1.837, 9.829, 7.969], [0.018, 6.961, 6.514], [9.115, 3.568, 0.729], [8.854, 6.539, 4.431], [10.288, 0.716, 3.963], [0.641, 2.272, 1.22], [3.107, 0.444, 10.555], [4.224, 4.043, 3.134], [4.216, 9.491, 3.267], [2.163, 10.661, 2.285], [3.261, 6.497, 4.529]], "Y": [[8.722, 9.663, 4.93], [7.581, 5.7, 2.335], [10.257, 4.995, 5.759], [2.975, 1.852, 1.918]]}}, "run_times": ["melt and quench on the learned potential PET-MAD-S 1.6 (with VASP's single points, to correct its pressure), 6 runs (98 to 102 atoms): 9,888 to 12,669 s each on 4 vCPUs (AMD EPYC).", "r²SCAN+rVV10 relaxation in VASP, 6 runs (98 to 102 atoms): 501 to 990 s each on 16 vCPUs (AMD EPYC, Intel Xeon).", "r²SCAN response to a field in VASP, 4 runs (98 to 102 atoms): 2,130 to 3,770 s each on 16 vCPUs (AMD EPYC, Intel Xeon).", "r²SCAN+rVV10 force constants in VASP, 4 runs (98 to 102 atoms): 706 to 1,027 s each on 16 vCPUs (AMD EPYC, Intel Xeon).", "r²SCAN+rVV10 elastic constants in VASP, 6 runs (98 to 102 atoms): 1,049 to 4,305 s each on 16 vCPUs (AMD EPYC, Intel Xeon).", "HSE06 levels in VASP, 4 runs (98 to 102 atoms): 211 to 419 s each on 16 vCPUs (AMD EPYC, Intel Xeon).", "r²SCAN optical spectrum in VASP, 4 runs (98 to 102 atoms): 816 to 1,978 s each on 16 vCPUs (AMD EPYC, Intel Xeon)."]}